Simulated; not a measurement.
{"formula": "Sr2Nb2O7", "space_group": "Cmc2_1", "property": "barrier to an ion's migration", "of": {"ion": "Sr", "charge": 2, "mechanism": "vacancy", "path": "the easiest"}, "method": {"name": "HSE06 in a supercell, on paths from nudged elastic bands in the learned potential PET-MAD", "program": "The DFT code, with UPET 0.3.1 and ASE 3.30 for the paths"}, "notes": ["The barrier is the least energy, above the lowest form of one isolated vacancy, at which the hops that were found join into an endless path. The energy to make the vacancy, its binding to other defects, and zero-point motion are left out.", "The supercell has 88 atoms and repeats every 9.8 Å, with the crystal's lattice held. The vacancy is made by removing Sr²⁺, against a uniform background charge, so no polaron goes with it. The lattice is r²SCAN's, and HSE06's own could give another barrier. The potential has no notion of charge, so its own energies may be those of another charge.", "The potential's own values and the size corrections come from structures that the learned potential PET-MAD relaxed and DFT didn't. The potential was trained on r²SCAN, and has no notion of charge.", "Each energy has its own size correction, for the strain between the defect and its periodic copies, which the potential finds in a cell of 264 atoms.", "HSE06 samples the supercell's whole zone with one special k-point.", "The limiting hop is that of DFT's path, and needn't be the one that sets the potential's own barrier.", "An element's sites are numbered in the order in which the structure lists them.", "Fixed settings of the search for hops, unless a run says otherwise: BFGS relaxes the defect's forms to 0.015 eV/Å or for 150 steps, whichever comes first. A band starts with 5 to 9 images between its ends, and has springs of 1 eV/Å² and the improved tangent. FIRE moves it to 0.3 eV/Å or for 25 steps, and then, with its top image climbing and looser limits for the others, to 0.04 eV/Å or for 80 steps. A band that passes a resting place is split there. A top image that hasn't settled is then moved on its own, by BFGS. A hop is given up if its ends relax to other places, if over 0.12 eV/Å is left on its top image, or if an atom jumps over 2.2 Å between images. In a larger cell BFGS relaxes each form and saddle to 0.01 eV/Å or for 110 steps, with a saddle kept from moving along its band. Any band still running 120 minutes into the search is stopped, and so is any relaxation at 180 minutes.", "Fixed settings of DFT's correction of a hop: it takes up to 10 quasi-Newton steps, which start from the potential's force constants and move no atom over 0.2 Å. They end once the next is predicted to change the energy by under 0.02 eV, or 0.06 after the last that is allowed, and that change is added. A saddle whose first forces reach 0.15 eV/Å (rms) is also tested by a step off it, if any step is left. HSE06 takes its own such steps after the semilocal functional's, from that one's geometry and force constants wherever it has settled the cell.", "The remaining notes are on the crystal's structure and ground state.", "In a wide-gap oxide of Ti, V, Nb, Ta, Mo or W, the gap in r²SCAN is typically 0 to 15% below the measured edge of absorption, by our tests."], "caution": "Some of these results are doubtful; see the notes after them.", "values": {"barrier_eV": 2.83, "path_crosses_the_crystal": "in the ac plane", "hops_calculated_in_DFT": [{"between": "Sr2 and Sr2", "length_Å": 4.16, "saddle_above_the_lowest_form_eV": 2.83}, {"between": "Sr1 and Sr1", "length_Å": 3.99, "direction": "in the bc plane", "saddle_above_the_lowest_form_eV": 2.96}, {"between": "Sr1 and Sr2", "length_Å": 4.88, "direction": "in the bc plane", "saddle_above_the_lowest_form_eV": 3.31}], "neighbours_of_the_moving_ion": {"at_the_limiting_saddle": "4 O at 2.25 to 2.57 Å, 1 more O at 2.73 Å and 3 Nb at 3.17 to 3.49 Å", "nearest_other_atom_there": "O at 3.30 Å", "nearest_O_there_had_they_not_moved": "1.63 to 2.61 Å", "nearest_O_when_it_is_on_its_lattice_site": "6 at 2.47 to 2.80 Å"}, "size_correction_in_the_barrier_eV": 0.06, "by_the_learned_potential_alone": {"barrier_eV": 2.88, "energies_along_the_limiting_hop_without_size_correction_eV": [0.71, 0.93, 1.43, 2.36, 2.89, 2.79, 1.91, 1.03, 0.73], "limiting_hop_bows_by_Å": 0.7}}, "structure": {"cell": {"a": 3.961, "b": 26.878, "c": 5.736}, "sites": [["Sr", "4a", 0, 0.0515, 0], ["Sr", "4a", 0, 0.2078, 0.4339], ["Nb", "4a", 0, 0.3383, 0.4677], ["Nb", "4a", 0, 0.4418, 0.9989], ["O", "4a", 0, 0.0486, 0.5266], ["O", "4a", 0, 0.1508, 0.0029], ["O", "4a", 0, 0.2855, 0.6798], ["O", "4a", 0, 0.3001, 0.2057], ["O", "4a", 0, 0.3895, 0.7949], ["O", "4a", 0, 0.4073, 0.3028], ["O", "4a", 0, 0.4923, 0.7522]], "relaxed_in": "r²SCAN", "starting_structure": "a measured one from the Crystallography Open Database"}, "ground_state": {"method": "r²SCAN", "program": "dft", "energy_above_hull_meV_per_atom": 0, "magnetic_order": "none"}, "notes_on_the_results": {"notes": ["In PET-MAD the perfect supercell is slightly unstable: relaxed from small random shifts, its atoms end up to 0.28 Å from their sites, and its energy falls by 1.3 meV per atom, or 0.11 eV in all. The hops are those of the distorted supercell, with one of each kind standing for the rest.", "As the potential relaxes it, without DFT, the vacancy is lowest at Sr1. It is 0.83 eV higher at Sr2.", "For comparison, r²SCAN by the DFT code puts the limiting saddle 3.11 eV above the same form of the vacancy, with the same correction for the cell's size, where HSE06 has 2.83.", "On the vacancy as r²SCAN had relaxed it, HSE06 found forces of 0.32 eV/Å (rms), and took 1 step, which moved atoms by up to 0.11 Å. On the saddle as r²SCAN had relaxed it, HSE06 found forces of 0.34 eV/Å (rms), and took 1 step, which moved atoms by up to 0.13 Å.", "HSE06's barrier was sought only for the easiest path. In the semilocal functional, the easiest path takes 3.06 eV, and joining hops into one network in all three directions takes 3.16 eV without a size correction, by a calculation that rests partly on structures which only the potential relaxed.", "In the supercell the potential has 2.58 eV for the saddle that limits its own easiest path, and on the same structures, with no atom moved, a second potential, PET-OMat, has 2.77 eV.", "The search follows a limited number of forms and hops, and can miss a lower path. Of 10 candidate hops, 6 were followed to a saddle."]}, "run_times": {"this_property": ["HSE06 single point, 12 runs: from 12 s (22 atoms, 15 k-points) to 65 s (87 atoms, 1 k-point, charged cell) on 16 vCPUs (AMD EPYC), summing to 10 min.", "r²SCAN single point, 9 runs: from 7 s (22 atoms, 15 k-points) to 50 s (87 atoms, 1 k-point, charged cell) on 4 vCPUs, summing to 4.3 min.", "The learned potential PET-MAD, relaxations and nudged elastic bands for a vacancy's hops (87 atoms, at least 6 paths, minima and saddles relaxed again with 263 atoms): 23 min on 16 vCPUs (Intel Xeon).", "The learned potential PET-MAD, finite-difference Hessian to precondition DFT's steps, 4 runs (87 atoms): 73 s to 2.0 min each on 4 vCPUs, summing to 6.8 min.", "Together these used 9.8 vCPU-hours."]}}